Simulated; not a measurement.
{"formula": "Sr2Fe2OSe2F2", "space_group": "I4/mmm", "property": "lattice thermal conductivity", "of": {"temperature_K": 600}, "method": {"name": "the phonons' Boltzmann equation with three-phonon, four-phonon and isotope scattering but none by spins, and wave-like tunnelling between branches, on forces from r²SCAN", "program": "The DFT code, phono3py 4.13 and FourPhonon 1.3, with our own scripts for the force constants", "known_error": "In our test of r²SCAN near 300 K on 7 crystals with such strongly damped phonons, it was typically a factor of 1.4 from the measured value, and mostly too low. None of those was a metal or a magnet, or held hydrogen."}, "notes": ["The crystal is taken as perfectly ordered, and any mixing of its elements on one kind of site, as in a solid solution, would usually lower the conductivity, and greatly if their masses differ widely.", "The conductivity is a mean over directions, for the perfect lattice as it is at 0 K, whether or not that survives to this temperature.", "The force constants were fitted to the forces in 22 randomly displaced supercells, with Born charges found by perturbation theory with PBEsol+U, on the crystal as relaxed in that, with a U of 3.5 eV on Fe.", "The strongest bonds set the cubic forces' share, which says little of a loosely held atom.", "The carriers' medians are weighted by the heat that each mode carries, and that of the free path needn't be the product of the other two. These medians follow whichever modes still carry the heat, so more scattering can raise them.", "The carriers' speed along a direction is only its part that way, and the figures that name no direction are of the mean.", "Branches are counted from the lowest at each wavevector.", "The phonons' mesh has 1,014 wavevectors, and a listed mode's share of the heat is that of all its equivalent wavevectors together. The modes nearest Γ also stand for the longer waves that the mesh misses, so their shares, and those of the lowest frequencies, depend on the mesh. The four-phonon rates are sampled at random, so the lifetime and share of a mode that is scattered mostly that way can be far off.", "Tunnelling between branches is in the conductivity, and is left out of the shares of the heat and of the medians.", "The grains' walls are taken to scatter every phonon. The values by axis within one grain have the bulk crystal's tunnelling.", "The heat capacity and the diffusivity too are the vibrations' alone.", "Wavevectors q are in the reciprocal axes of the conventional cell.", "The remaining notes are on the crystal's structure and ground state.", "r²SCAN can choose the wrong magnetic order, or give one to a crystal that really has none.", "r²SCAN puts the magnetic metals Cr, Fe and Co too low in energy beside many of their compounds, so this crystal's energy above the hull may be too high."], "caution": "Some of these results are doubtful; see the notes after them.", "structure": {"cell": {"a": 4.069, "c": 18.755}, "sites": [["Sr", "4e", 0, 0, 0.1746], ["Fe", "4c", 0, 0.5, 0], ["O", "2a", 0, 0, 0], ["Se", "4e", 0, 0, 0.4042], ["F", "4d", 0, 0.5, 0.25]], "relaxed_in": "r²SCAN", "starting_structure": "a calculated one from the Materials Project"}, "values": {"conductivity_W_per_m_K": 1.8, "conductivity_by_axis_W_per_m_K": {"a": 2.2, "b": 2.2, "c": 1.1}, "isotopically_pure_conductivity_W_per_m_K": 1.8, "conductivity_in_100_nm_grains_W_per_m_K": 1.6, "conductivity_by_axis_within_one_100_nm_grain_W_per_m_K": {"a": 2.0, "b": 2.0, "c": 0.87}, "frequency_below_which_heat_is_carried_in_100_nm_grains_cm-1": {"50%": 76, "90%": 232}, "percent_of_heat_by_the_lowest_three_branches_in_100_nm_grains": 54, "lattice_thermal_diffusivity_mm2_per_s": 0.77, "isochoric_heat_capacity_MJ_per_m3_K": 2.35, "heat_carriers": {"median_free_path_nm": 4.5, "median_speed_km_per_s": 2.3, "median_lifetime_ps": 2.1, "percent_of_heat_capacity_that_carries_half_the_heat": 2.9}, "heat_carriers_along_the_best_direction": {"median_speed_km_per_s": 1.8, "median_lifetime_ps": 2.0, "percent_of_heat_capacity_that_carries_half_the_heat": 2.1}, "heat_carriers_along_the_worst_direction": {"median_speed_km_per_s": 1.7, "median_lifetime_ps": 2.9, "percent_of_heat_capacity_that_carries_half_the_heat": 0.31}, "frequency_below_which_heat_is_carried_cm-1": {"50%": 71, "90%": 224}, "percent_of_heat_by_frequency_cm-1": {"0 to 50": 31, "50 to 100": 41, "100 to 150": 13, "150 to 200": 3, "200 to 250": 5, "250 to 300": 4, "over 300": 3}, "percent_of_heat_by_branch": {"1": 19, "2": 18, "3": 22, "4": 10, "5": 5, "6": 2, "7 to 27": 25}, "modes_that_carry_the_most_heat": [{"branch": 3, "at": "q = (1/13, 0, 0)", "equivalent_wavevectors": 4, "frequency_cm-1": 33, "speed_km_per_s": 5.1, "lifetime_ps": 12, "percent_of_heat": 4.0}, {"branch": 3, "at": "q = (0, 0, 1/3)", "equivalent_wavevectors": 2, "frequency_cm-1": 22, "speed_km_per_s": 3.7, "lifetime_ps": 45, "percent_of_heat": 3.6}, {"branch": 1, "at": "q = (1/13, 0, 1/3)", "equivalent_wavevectors": 8, "frequency_cm-1": 20, "speed_km_per_s": 2.3, "lifetime_ps": 21, "percent_of_heat": 2.3}, {"branch": 2, "at": "q = (1/13, 0, 0)", "equivalent_wavevectors": 4, "frequency_cm-1": 19, "speed_km_per_s": 3.0, "lifetime_ps": 19, "percent_of_heat": 2.2}, {"branch": 3, "at": "q = (1/13, 0, 1/3)", "equivalent_wavevectors": 8, "frequency_cm-1": 42, "speed_km_per_s": 4.8, "lifetime_ps": 4.1, "percent_of_heat": 2.0}, {"branch": 3, "at": "q = (1/13, 1/13, 1/3)", "equivalent_wavevectors": 8, "frequency_cm-1": 54, "speed_km_per_s": 4.8, "lifetime_ps": 3.5, "percent_of_heat": 1.5}, {"branch": 4, "at": "q = (2/13, 1/13, 1/3)", "equivalent_wavevectors": 16, "frequency_cm-1": 76, "speed_km_per_s": 4.1, "lifetime_ps": 2.7, "percent_of_heat": 1.5}, {"branch": 2, "at": "q = (1/13, 0, 1/3)", "equivalent_wavevectors": 8, "frequency_cm-1": 25, "speed_km_per_s": 2.9, "lifetime_ps": 8.0, "percent_of_heat": 1.4}], "heat_capacity_weighted_anharmonic_linewidth_percent_of_frequency": 6.0, "that_linewidth_without_four_phonon_scattering_percent": 3.4, "cubic_forces_at_classical_thermal_displacements_percent_of_harmonic": 30, "four_phonon_percent_of_heat_carrying_phonons_scattering": 24, "tunnelling_percent_of_conductivity": 14}, "ground_state": {"method": "r²SCAN", "program": "dft", "energy_above_hull_meV_per_atom": 26, "magnetic_order": "antiferromagnetic"}, "notes_on_the_results": {"notes": ["The forces are those of the antiferromagnetic state that was calculated, at 0 K. Its spins then have less symmetry than the crystal, so the fit averages the force constants over their domains, and misses the harmonic forces by 6.1%. Heat that the spins carry is left out, and so is their scattering of phonons. That scattering would lower the lattice's part, above all where the spins are disordered. In our test at 300 K, MnF₂, MnO and MnTe, and NiO and Fe₂O₃ with a U, came out at 0.7 to 1.4 times their measured conductivities, but Cr₂O₃ at 3.4 times.", "The conductivity would be 37% higher without four-phonon scattering, and unchanged in the relaxation-time approximation.", "Our own correction for the longest sound waves, which phono3py's mesh samples poorly, gives 8% of the conductivity.", "Tunnelling isn't calculated again for the mean values without four-phonon scattering, with one isotope of each element and in grains, but is held at 0.26 W/(m K).", "By the fitted force constants, the lowest optical mode at Γ is 78 cm⁻¹, moving the atoms mostly along c, with 53% of its kinetic energy on Sr, 17% on Se, 15% on Fe and 12% on O; and the lowest mode of the waves that double the cell, at the zone-boundary point q = (0, 0, 1), is 46 cm⁻¹, moving the atoms mostly perpendicular to c, with 50% of its kinetic energy on Fe and 38% on Se.", "At 600 K its phonons are strongly damped. Heat then also shifts their frequencies, which is left out, and can change the value by a third or more.", "A separate calculation of its harmonic spectrum, by frozen waves, found no imaginary mode at its own wavevectors.", "The remaining notes are on the crystal's structure and ground state.", "Without a U, the gap in r²SCAN of a compound with moments on an open d shell can be several times too narrow."]}, "run_times": {"this_property": ["Drawing of randomly displaced supercells: 2 s on 4 vCPUs (AMD EPYC).", "r²SCAN single point, 26 runs (spin-polarised): from 68 s (108 atoms, 4 k-points) to 14 min (180 atoms, 2×2×2 k-mesh) on 16 vCPUs (AMD EPYC), summing to 1.9 h.", "PBEsol+U single point, 2 runs (36 atoms, 18 k-points, spin-polarised): 41 to 42 s each on 4 vCPUs (AMD EPYC).", "PBEsol+U single point (36 atoms, 75 k-points, spin-polarised): 26 s on 16 vCPUs (AMD EPYC).", "PBEsol+U search for the lowest filling of the orbitals (36 atoms, 9 k-points, spin-polarised, light settings): 44 s on 16 vCPUs (AMD EPYC).", "PBEsol+U relaxation (36 atoms, 18 k-points, spin-polarised, 6 steps): 36 s on 16 vCPUs (AMD EPYC).", "PBEsol+U single point with band energies, 3 runs (36 atoms, 75 k-points, spin-polarised): from 35 s (bands at 10 k-points) to 82 s (bands at 60 k-points) on 16 vCPUs (AMD EPYC), summing to 2.8 min.", "PBEsol+U DFPT permittivity and Born charges with their ground state (36 atoms, 32 k-points, 128-point k-mesh for the field's response in a reduced basis, spin-polarised): 12 min on 32 vCPUs (AMD EPYC).", "phono3py and FourPhonon, phonon Boltzmann transport with three-phonon scattering and randomly sampled four-phonon processes, after a fit of force constants to given forces (9 atoms, 1,014 three-phonon q-points): 3.5 min on 16 vCPUs (AMD EPYC).", "Together these used 39 vCPU-hours."]}}